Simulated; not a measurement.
{"material": "amorphous Ba₀.₈Ta₀.₂O₁.₃ on GaN", "family": "amorphous insulators on GaN and silicon carbide", "design": {"channel": "GaN", "host": "Ba", "guest": "Ta", "share": 0.2, "nitrogen": 0}, "what": "one cell of amorphous Ba₀.₈Ta₀.₂O₁.₃", "formula": "Ba32Ta8O52", "method": "Quenched from the melt with the learned potential PET-MAD, which also gave the vibrations, and relaxed with its cell in r²SCAN (our DFT code). The gap with vibrations is from one snapshot, so its difference from the gap at rest is noisy. A gap is at Γ. It passes over one filled level for every 20 anions, and up to as many empty ones that are spread over fewer than ten atoms. Our DFT code is version 0.2.0, and VASP is version 6.6.1, in our patched build r10. PET-MAD gives forces in two ways, as the gradient of its energy and by a quicker direct prediction, which needn't agree with it. This cell was quenched with the gradient, and the glasses in the method's own check against measurements with the direct forces. The optical permittivity is from r²SCAN in VASP.", "check_against_measurements": {"summary": "Barriers for holes were compared with 18 photoemission values from three groups, mostly of simple oxides on GaN. A change of insulator within one group's values was 0.63 eV off, against 1.03 eV for predicting no change, but among the metal oxides alone it was hardly better than predicting no change. Barriers for electrons failed the same check (1.6 eV off, no better than no change), and oxynitrides, the interface's own dipole and the other properties are unchecked.", "properties": {"barrier for holes": {"bar": "missed, with an error in a change of 0.63 eV, where 0.5 was allowed and predicting no change gives 1.03", "least_change_taken_as_resolved": "0.65 eV"}}, "failed": {"barrier for electrons": "an error in a change of 1.63 eV, against a bar of 0.50 and 1.60 for predicting no change"}}, "known_limit": "Against 12 measured cases on GaN and SiC, ten of this method's conduction edges were within about 0.8 eV, as often high as low. MgO's was about 3 eV too low, and that of an oxide of Al and Ti 1.5 eV too high. So a change in the barrier for electrons between insulators was no better than predicting none.", "caveats": ["By our own rule, a cell is partly crystallised if its cations' strongest Bragg peak is over half a perfect crystal's. Glassy ones have 0.15 to 0.4 of it, and some lie between.", "The hybrid's gaps of these glasses can miss those of real films by about 2 eV either way. Silica's is 9.9 eV against a measured 8.9 (Afanas'ev and Stesmans, 2000), and MgO's barriers on GaN are 2.3 eV for holes and 0.1 for electrons, against a measured 1.2 and 2.8 (Supardan and colleagues, 2019)."], "quench_ps": 14.1, "partly_crystallised": false, "density_g_cm3": 5.569, "optical_permittivity_zz": 3.384, "gap_ev": {"r2scan": 3.007, "hse06": 3.878, "dielectric_dependent_pbe0": 4.97, "dielectric_dependent_pbe0_with_vibrations": 4.902}, "cations": {"Ba": {"anions_around": 5.469, "median_bond_angstrom": 2.677}, "Ta": {"anions_around": 4.625, "median_bond_angstrom": 1.893}}, "largest_force_left_ev_angstrom": 0.031, "structure_from_learned_potential": {"lattice_angstrom": [[12.597, 0.0, 0.0], [0.0, 12.597, 0.0], [0.0, 0.0, 12.597]], "sites_fractional": [["Ba", 0.2509, 0.9234, 0.2952], ["Ba", 0.5965, 0.5887, 0.0819], ["O", 0.3816, 0.9025, 0.0711], ["O", 0.0722, 0.9801, 0.8108], ["Ba", 0.065, 0.7069, 0.4043], ["O", 0.1283, 0.5602, 0.2803], ["Ba", 0.872, 0.5376, 0.6054], ["O", 0.6705, 0.5814, 0.5676], ["Ba", 0.4192, 0.1813, 0.6869], ["Ba", 0.3225, 0.4761, 0.465], ["O", 0.03, 0.6755, 0.6435], ["O", 0.1999, 0.7752, 0.0016], ["Ba", 0.2919, 0.4777, 0.1904], ["Ta", 0.1743, 0.6577, 0.6686], ["O", 0.671, 0.4218, 0.1852], ["O", 0.4907, 0.702, 0.6983], ["O", 0.8984, 0.577, 0.4147], ["Ba", 0.3447, 0.2667, 0.9668], ["O", 0.7877, 0.3475, 0.5437], ["O", 0.2308, 0.3359, 0.3149], ["Ta", 0.8038, 0.0159, 0.0207], ["O", 0.6768, 0.9542, 0.9396], ["O", 0.8626, 0.4264, 0.907], ["O", 0.1931, 0.1183, 0.985], ["O", 0.7862, 0.0902, 0.4589], ["O", 0.646, 0.2152, 0.1569], ["O", 0.4842, 0.6046, 0.4231], ["O", 0.6618, 0.1895, 0.7468], ["Ta", 0.6331, 0.0703, 0.8367], ["O", 0.9811, 0.6137, 0.9237], ["Ba", 0.6327, 0.7745, 0.8194], ["Ba", 0.707, 0.551, 0.3543], ["Ba", 0.1218, 0.9931, 0.6089], ["Ba", 0.3601, 0.8486, 0.5898], ["Ba", 0.5966, 0.3651, 0.6171], ["Ba", 0.035, 0.1513, 0.8793], ["O", 0.8086, 0.6203, 0.0581], ["O", 0.1945, 0.3976, 0.0372], ["O", 0.3043, 0.0205, 0.6799], ["Ba", 0.8269, 0.3059, 0.102], ["O", 0.1971, 0.8774, 0.4694], ["Ba", 0.6072, 0.0034, 0.5038], ["Ba", 0.1354, 0.2321, 0.1704], ["O", 0.3348, 0.7023, 0.1856], ["O", 0.4282, 0.219, 0.1598], ["O", 0.7584, 0.1353, 0.926], ["O", 0.7498, 0.9895, 0.155], ["O", 0.0512, 0.1903, 0.5784], ["O", 0.5031, 0.1069, 0.8934], ["Ba", 0.8181, 0.7871, 0.1762], ["Ba", 0.7134, 0.2572, 0.3786], ["O", 0.2442, 0.6505, 0.5404], ["O", 0.8145, 0.679, 0.8058], ["O", 0.9222, 0.1038, 0.0632], ["O", 0.4718, 0.3483, 0.8065], ["O", 0.506, 0.3556, 0.3189], ["O", 0.0877, 0.4259, 0.577], ["Ta", 0.5354, 0.6401, 0.5628], ["O", 0.6719, 0.5468, 0.8987], ["Ba", 0.2729, 0.9644, 0.8663], ["Ta", 0.5432, 0.3247, 0.1782], ["O", 0.2142, 0.7837, 0.7323], ["Ba", 0.9189, 0.0666, 0.2974], ["Ba", 0.5286, 0.0392, 0.14], ["Ta", 0.1443, 0.2974, 0.6202], ["O", 0.4588, 0.5126, 0.6111], ["Ta", 0.8276, 0.5744, 0.9173], ["O", 0.1154, 0.053, 0.2482], ["O", 0.5356, 0.1949, 0.5155], ["O", 0.4574, 0.992, 0.3328], ["Ba", 0.4139, 0.5422, 0.8088], ["O", 0.438, 0.6916, 0.9687], ["Ba", 0.0794, 0.9488, 0.0775], ["O", 0.1528, 0.2851, 0.7671], ["Ba", 0.8421, 0.1823, 0.6234], ["O", 0.0178, 0.8053, 0.2196], ["O", 0.4872, 0.4071, 0.0636], ["O", 0.2796, 0.2829, 0.5631], ["O", 0.5498, 0.7883, 0.512], ["Ba", 0.0654, 0.6445, 0.1139], ["Ba", 0.4931, 0.7767, 0.3176], ["Ba", 0.3785, 0.1961, 0.3758], ["Ba", 0.9869, 0.7929, 0.8258], ["O", 0.9177, 0.2654, 0.2672], ["Ba", 0.0245, 0.4118, 0.3719], ["O", 0.8877, 0.8973, 0.9925], ["O", 0.6539, 0.7047, 0.2417], ["O", 0.2123, 0.5473, 0.7591], ["Ta", 0.3394, 0.7639, 0.0526], ["Ba", 0.6383, 0.3417, 0.9019], ["O", 0.6116, 0.9722, 0.7276], ["Ba", 0.0858, 0.4478, 0.8819]]}, "structure_after_r2scan": {"lattice_angstrom": [[11.878, -0.26, -0.219], [-0.26, 13.016, -0.168], [-0.219, -0.168, 12.884]], "sites_fractional": [["Ba", 0.2477, 0.9223, 0.3076], ["Ba", 0.5816, 0.5852, 0.0773], ["O", 0.3721, 0.8865, 0.1066], ["O", 0.0686, 0.9733, 0.8161], ["Ba", 0.0689, 0.7039, 0.4127], ["O", 0.149, 0.5616, 0.301], ["Ba", 0.8754, 0.5336, 0.6032], ["O", 0.6744, 0.59, 0.5526], ["Ba", 0.4285, 0.1795, 0.6826], ["Ba", 0.2984, 0.4807, 0.47], ["O", 0.0289, 0.6813, 0.6526], ["O", 0.1932, 0.7765, 0.9875], ["Ba", 0.2984, 0.465, 0.1972], ["Ta", 0.1815, 0.6696, 0.6805], ["O", 0.681, 0.4203, 0.1683], ["O", 0.5016, 0.7072, 0.6869], ["O", 0.9017, 0.5669, 0.4161], ["Ba", 0.3337, 0.2724, 0.9501], ["O", 0.786, 0.3498, 0.5395], ["O", 0.2256, 0.3356, 0.3214], ["Ta", 0.8048, 0.0124, 0.0254], ["O", 0.6545, 0.9675, 0.9555], ["O", 0.85, 0.435, 0.8993], ["O", 0.1974, 0.1136, 0.9837], ["O", 0.7895, 0.0898, 0.4507], ["O", 0.6467, 0.2162, 0.138], ["O", 0.4728, 0.6001, 0.4143], ["O", 0.6577, 0.1884, 0.7559], ["Ta", 0.6297, 0.0728, 0.8422], ["O", 0.9822, 0.6115, 0.9412], ["Ba", 0.6322, 0.7867, 0.8283], ["Ba", 0.6965, 0.5421, 0.3465], ["Ba", 0.1062, 0.9814, 0.6173], ["Ba", 0.3714, 0.8575, 0.6004], ["Ba", 0.5883, 0.3749, 0.6051], ["Ba", 0.0286, 0.1423, 0.8723], ["O", 0.7929, 0.6351, 0.0515], ["O", 0.1764, 0.3904, 0.0427], ["O", 0.2994, 0.0254, 0.6848], ["Ba", 0.8381, 0.3038, 0.0992], ["O", 0.1954, 0.8768, 0.4803], ["Ba", 0.6014, 0.0032, 0.4848], ["Ba", 0.1458, 0.223, 0.163], ["O", 0.3415, 0.6637, 0.1376], ["O", 0.4155, 0.2227, 0.1598], ["O", 0.7799, 0.1199, 0.9158], ["O", 0.7528, 0.9891, 0.1587], ["O", 0.0444, 0.1783, 0.6175], ["O", 0.4917, 0.1134, 0.8909], ["Ba", 0.8188, 0.7893, 0.1768], ["Ba", 0.7163, 0.2547, 0.3748], ["O", 0.25, 0.6579, 0.5547], ["O", 0.8127, 0.6765, 0.8117], ["O", 0.9337, 0.1, 0.0701], ["O", 0.4745, 0.3545, 0.7898], ["O", 0.523, 0.3549, 0.3092], ["O", 0.0819, 0.4088, 0.5916], ["Ta", 0.5335, 0.6447, 0.5517], ["O", 0.6525, 0.5455, 0.896], ["Ba", 0.2854, 0.9719, 0.8648], ["Ta", 0.5456, 0.3221, 0.1677], ["O", 0.2262, 0.7957, 0.7404], ["Ba", 0.9213, 0.0712, 0.295], ["Ba", 0.5204, 0.0426, 0.1394], ["Ta", 0.1464, 0.2903, 0.6376], ["O", 0.4555, 0.5204, 0.6033], ["Ta", 0.8184, 0.5791, 0.9182], ["O", 0.1302, 0.056, 0.2519], ["O", 0.5452, 0.1957, 0.5102], ["O", 0.4624, 0.9975, 0.3308], ["Ba", 0.4337, 0.5468, 0.7983], ["O", 0.4515, 0.7296, 0.9444], ["Ba", 0.0942, 0.9518, 0.0773], ["O", 0.1729, 0.2923, 0.7814], ["Ba", 0.8228, 0.1844, 0.6219], ["O", 0.037, 0.8005, 0.2206], ["O", 0.4792, 0.3998, 0.0588], ["O", 0.2783, 0.2781, 0.5665], ["O", 0.5425, 0.7862, 0.498], ["Ba", 0.0827, 0.6412, 0.1267], ["Ba", 0.4806, 0.7642, 0.3086], ["Ba", 0.3754, 0.2034, 0.3719], ["Ba", 0.0014, 0.7857, 0.844], ["O", 0.917, 0.2638, 0.2678], ["Ba", 0.0242, 0.4071, 0.3755], ["O", 0.882, 0.8953, 0.9958], ["O", 0.6482, 0.6964, 0.2402], ["O", 0.2139, 0.5658, 0.772], ["Ta", 0.3408, 0.7625, 0.0372], ["Ba", 0.6399, 0.3425, 0.8993], ["O", 0.6055, 0.9731, 0.737], ["Ba", 0.0798, 0.4524, 0.882]]}, "run_times": ["r²SCAN and HSE06 on the channel's crystal in our DFT code (4 atoms): 11 s on 16 vCPUs (Intel Xeon).", "melt and quench of the insulator on the channel with PET-MAD, 10 runs (269 atoms): 877 to 1,383 s each on 16 vCPUs (AMD EPYC, Intel Xeon).", "r²SCAN relaxation of the stack in our DFT code, 10 runs (359 atoms): 505 to 1,134 s each on 16 vCPUs (Intel Xeon).", "melt, quench and vibrations of the glass with PET-MAD, on its energy's gradient, 6 runs (92 atoms): 3,122 to 3,246 s each on 4 vCPUs (AMD EPYC).", "r²SCAN relaxation of the glass in our DFT code, 6 runs (92 atoms): 206 to 1,725 s each on 16 vCPUs (AMD EPYC, Intel Xeon).", "levels of the glass in our DFT code, once with HSE06 and twice with dielectric-dependent PBE0, 6 runs (92 atoms): 307 to 773 s each on 16 vCPUs (AMD EPYC, Intel Xeon)."]}